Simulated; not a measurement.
{"title": "The binding of Ti–Ti pairs in Ru", "host": {"structure": "hexagonal close-packed", "space_group": "P6_3/mmc (194)", "sites_in_the_supercell": 96, "its_shortest_side_Å": 10.8}, "method": "Plane-wave PAW DFT in VASP 6.6.1, at 0 K and with no zero-point energy, in one periodic supercell of the ideal crystal. The learned potential PET-MAD proposed starts, and r²SCAN relaxed them. PBEsol and RPBE are single points on those structures, scaled to each one's own volume, and might themselves prefer others. All three share r²SCAN's corrections for a denser k-mesh and for elastic images. Relaxations were at a fixed lattice, at 420 eV on a 3×3×2 shifted mesh. The pairs' began shaken, and any symmetry that they nearly ended with was then made exact. The guests' values are from final single points at 500 eV, on a 4×4×4 shifted mesh, with Gaussian smearing of 0.2 eV extrapolated to none. The denser mesh is 6×6×6 shifted, with r²SCAN's density held, so VASP warns of its stress and forces, which aren't used. The ratios of the host's axes are r²SCAN's in our DFT code, another code. The potential relaxed 20 placings of the pair, and r²SCAN 5 of those: the nearest few, and the potential's lowest. So a lower form, or a bound one further apart, can have been missed. Alone, Ti was first relaxed without spin, and then given a starting moment in the final point. No lone moment over 0.15 μB lasted, and the pairs ran without spin. A run with spin began with a few cycles of PBEsol+U, which aren't meant to converge, so that its moments started full. No value has a U.", "definitions": "A binding energy is the total energy of the two lone guests' cells, less that of the pair's cell and the perfect one, so it's positive where they attract. It's corrected for each cell's elastic energy with its periodic images, by point dipoles in an anisotropic continuum, from r²SCAN's stresses and stiffness in all three methods. Each guest is on the site that r²SCAN found lowest for it alone, of those listed as tried, and may shift in a pair. Only the lowest place of each sort is given, and another, such as a second kind of void, can lie within 0.03 eV. The host lacks only the atoms that the guests replace. No further vacancy, antisite or third guest takes part, and nothing precipitates, though any of those may lie far lower. Spins are collinear, with no spin–orbit coupling. A relaxation volume is that by which the free crystal would swell, and a moment is that in the atom's own sphere. A guest's neighbours are the host's atoms up to 0.35 Å beyond its nearest. A lone guest's offset of under 0.1 Å from its site may only be left from a shaken start.", "lab_check": "Pairs of two substitutional guests narrowly missed one of our marks against measurements. For five first-neighbour pairs of In in Cu and Ag, measured by perturbed angular correlation (tabulated by Baumvol et al., Phys. Rev. B 22, 5115), r²SCAN's mean error is 0.032 eV, or 29% of their mean binding, where the mark was 30%. But its mean error in their differences is 78% of the mean difference, where the mark was 70%. The sign is right in those five, and in five of six others of In in Ag (measured by Sternik and Królas). The sixth, In–Mn, attracts in the lab, while r²SCAN finds next to no binding. No other host, and no non-metal guest, was checked.", "known_errors": "The cell's size is probably the largest error. Going from 108 to 256 atoms moved r²SCAN's binding energy of the closest pair by 0.004 eV (2%) for Al–Al in Cu and 0.005 (10%) for Cu–Cu in Al, but by 0.08 (48%) for Ti–O in Al, whose greatest fell by 0.06 (60%). So one of under about 0.1 eV may be the cell's, even where the methods agree. Relaxing at the coarser settings can leave 0.02 eV, which is 20% of a weak binding of 0.1 eV. In five cases, denser meshes moved r²SCAN's by up to 0.024 eV (at most 14% of a case's largest), and the other two methods', with the shared correction, by up to 0.04 (at most 42%). In two, a higher cutoff with harder datasets moved them by up to 0.008 eV (5%). Those tests moved a lone guest's relaxation volume by up to 1.3 Å³ (20%). A harder search with the same potential, from another seed, found no lower pair in 6 of 6 cases. All these tests were in Al or Cu, but for one of the self-consistent mesh in Mo. Halving the smearing moves a binding energy by 0.005 eV on average (5% of a weak one), and by up to 0.025. No second code has repeated these values.", "host's_volume_per_atom_Å³": {"r²SCAN": 13.56, "PBEsol": 13.33, "RPBE": 13.97}, "lone_guests_in_r²SCAN": {"Ti": {"site": "in place of Ru", "neighbours_Å": "6 Ru at 2.66, 6 Ru at 2.73", "off_its_site_Å": 0.0, "Bader_charge": 1.43, "moment_μB": 0.0, "relaxation_volume_Å³": 1.8, "principal_elastic_dipoles_eV": [3.2, 3.2, 5.5]}}, "pairs": [{"distance_Å": 2.81, "binding_energy_eV": {"r²SCAN": -0.263, "PBEsol": -0.255, "RPBE": -0.246}, "of_which_the_corrections_eV": {"for_images": 0.006, "to_the_densest_mesh": -0.013}, "r²SCAN": {"their_sites'_distance_Å": 2.65, "shared_neighbours": 4, "change_in_relaxation_volume_Å³": 0.3, "host's_largest_move_Å": 0.03, "first Ti": {"neighbours_Å": "2 Ru at 2.60, 1 Ru at 2.65, 2 Ru at 2.69, 2 Ru at 2.71, 2 Ru at 2.73, 2 Ru at 2.77", "off_its_site_Å": 0.08, "Bader_charge": 1.4}, "second Ti": {"neighbours_Å": "2 Ru at 2.60, 1 Ru at 2.65, 2 Ru at 2.69, 2 Ru at 2.71, 2 Ru at 2.73, 2 Ru at 2.77", "off_its_site_Å": 0.08, "Bader_charge": 1.4}}}, {"distance_Å": 2.83, "binding_energy_eV": {"r²SCAN": -0.322, "PBEsol": -0.305, "RPBE": -0.297}, "of_which_the_corrections_eV": {"for_images": 0.004, "to_the_densest_mesh": -0.016}, "r²SCAN": {"their_sites'_distance_Å": 2.71, "shared_neighbours": 4, "change_in_relaxation_volume_Å³": 0.3, "host's_largest_move_Å": 0.04, "first Ti": {"neighbours_Å": "2 Ru at 2.63, 3 Ru at 2.66, 2 Ru at 2.70, 2 Ru at 2.71, 1 Ru at 2.76, 1 Ru at 2.78", "off_its_site_Å": 0.06, "Bader_charge": 1.39}, "second Ti": {"neighbours_Å": "2 Ru at 2.63, 3 Ru at 2.66, 2 Ru at 2.70, 2 Ru at 2.71, 1 Ru at 2.76, 1 Ru at 2.78", "off_its_site_Å": 0.06, "Bader_charge": 1.39}}}, {"distance_Å": 3.76, "binding_energy_eV": {"r²SCAN": -0.043, "PBEsol": -0.048, "RPBE": -0.045}, "of_which_the_corrections_eV": {"for_images": 0.004, "to_the_densest_mesh": -0.009}, "r²SCAN": {"their_sites'_distance_Å": 3.79, "shared_neighbours": 4, "change_in_relaxation_volume_Å³": 0.1, "host's_largest_move_Å": 0.04, "first Ti": {"neighbours_Å": "3 Ru at 2.66, 3 Ru at 2.67, 4 Ru at 2.73, 2 Ru at 2.74", "off_its_site_Å": 0.01, "Bader_charge": 1.43}, "second Ti": {"neighbours_Å": "3 Ru at 2.66, 3 Ru at 2.67, 4 Ru at 2.73, 2 Ru at 2.74", "off_its_site_Å": 0.01, "Bader_charge": 1.43}}}, {"distance_Å": 4.19, "binding_energy_eV": {"r²SCAN": -0.174, "PBEsol": -0.182, "RPBE": -0.166}, "of_which_the_corrections_eV": {"for_images": 0.005, "to_the_densest_mesh": -0.002}, "r²SCAN": {"their_sites'_distance_Å": 4.27, "shared_neighbours": 3, "change_in_relaxation_volume_Å³": 0.2, "host's_largest_move_Å": 0.04, "first Ti": {"neighbours_Å": "3 Ru at 2.64, 3 Ru at 2.70, 6 Ru at 2.74", "off_its_site_Å": 0.04, "Bader_charge": 1.42}, "second Ti": {"neighbours_Å": "3 Ru at 2.64, 3 Ru at 2.70, 6 Ru at 2.74", "off_its_site_Å": 0.04, "Bader_charge": 1.42}}}, {"distance_Å": 5.06, "binding_energy_eV": {"r²SCAN": -0.012, "PBEsol": -0.005, "RPBE": -0.008}, "of_which_the_corrections_eV": {"for_images": 0.004, "to_the_densest_mesh": 0.0}, "r²SCAN": {"their_sites'_distance_Å": 5.06, "shared_neighbours": 1, "change_in_relaxation_volume_Å³": 0.0, "host's_largest_move_Å": 0.03, "first Ti": {"neighbours_Å": "1 Ru at 2.64, 3 Ru at 2.66, 2 Ru at 2.67, 2 Ru at 2.72, 2 Ru at 2.73, 2 Ru at 2.74", "off_its_site_Å": 0.01, "Bader_charge": 1.43}, "second Ti": {"neighbours_Å": "1 Ru at 2.64, 3 Ru at 2.66, 2 Ru at 2.67, 2 Ru at 2.72, 2 Ru at 2.73, 2 Ru at 2.74", "off_its_site_Å": 0.01, "Bader_charge": 1.43}}}], "greatest_binding_energy_of_these_eV": {"r²SCAN": -0.012, "PBEsol": -0.005, "RPBE": -0.008}, "the_methods'_agreement": {"the_closest_form": "repels in r²SCAN, PBEsol and RPBE", "each_method's_lowest_form": "is within 0.02 eV of no binding in r²SCAN, PBEsol and RPBE", "methods_that_prefer_another_form_than_r²SCAN's_by_over_0.02_eV": "none"}, "atoms_near_r²SCAN's_lowest_pair_Å": "Ti 0.00 0.00 0.00; Ti -1.36 -2.35 4.27; Ru -1.34 -0.80 2.13; Ru 0.01 1.56 -2.15; Ru -2.71 -3.14 6.41; Ru 0.01 1.57 2.15; Ru -2.71 -3.15 2.12; Ru -1.34 -0.78 6.42; Ru -1.35 -0.80 -2.15; Ru 1.36 -0.80 2.15; Ru 0.01 -3.14 2.12; Ru 1.37 -0.80 -2.15; Ru 0.01 -3.14 6.42; Ru -1.37 2.35 0.00; Ru -4.08 -2.35 4.27; Ru 1.38 2.35 0.00; Ru -2.71 -4.72 4.27; Ru -2.73 0.00 -0.01; Ru -2.72 0.02 4.27; Ru 2.73 0.00 0.00; Ru 0.01 -4.72 4.27; Ru 1.37 -2.37 -0.01; Ru 1.38 -2.35 4.27; Ru 0.03 0.01 4.26; Ru -1.35 -2.38 0.01", "run_times": ["a reference's energy against its size, by r²SCAN in VASP (2 atoms): 155 s on 32 vCPUs (AMD EPYC).", "a reference's energy against its size, by PBEsol in VASP (2 atoms): 89 s on 32 vCPUs (AMD EPYC).", "a reference's energy against its size, by RPBE in VASP (2 atoms): 108 s on 32 vCPUs (AMD EPYC).", "a relaxation by r²SCAN at the quick settings, in VASP, 7 runs (96 atoms): 1,445 to 7,231 s each on 32 vCPUs (AMD EPYC, Intel Xeon).", "the strained host, for its stiffness, by r²SCAN in VASP, 6 runs (2 atoms): 556 to 1,048 s each on 32 vCPUs (AMD EPYC).", "tests of the perfect cell for a distortion and a moment, by r²SCAN in VASP (96 atoms): 9,716 s on 32 vCPUs (AMD EPYC).", "a single point by r²SCAN at the final settings, and on a denser mesh with its density held, in VASP, 7 runs (96 atoms): 3,997 to 15,399 s each on 32 vCPUs (AMD EPYC, Intel Xeon).", "a search with the learned potential PET-MAD, 2 runs: 46 to 49 s each on 8 vCPUs (AMD EPYC).", "a single point by PBEsol at the final settings, in VASP, 7 runs (96 atoms): 826 to 3,518 s each on 32 vCPUs (AMD EPYC, Intel Xeon).", "a single point by RPBE at the final settings, in VASP, 7 runs (96 atoms): 623 to 3,352 s each on 32 vCPUs (AMD EPYC, Intel Xeon)."]}